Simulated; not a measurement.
{"formula": "Nb2IrB2", "space_group": "Immm", "property": "Mössbauer parameters", "of": {"nucleus": "193Ir"}, "method": {"name": "r²SCAN", "program": "dft", "known_error": "These runs use's own PAW data, which differ from the ground state's."}, "notes": ["Spin–orbit coupling is left out, which can move the gradients at and beside Ir. In our tests it moved some heavy elements' by next to nothing, and Bi's in Bi₂Se₃ by over half."], "values": {"sites": {"Ir": {"isomer_shift_mm_per_s": 1.04, "quadrupole_splitting_mm_per_s": 1.53, "Vzz_1e21_V_per_m2": 9.79, "asymmetry": 0.27, "Vzz_axis": "along a"}}}, "structure": {"cell": {"a": 3.33, "b": 4.788, "c": 7.553}, "sites": [["Nb", "4i", 0, 0, 0.2958], ["Ir", "2b", 0, 0.5, 0.5], ["B", "4g", 0, 0.3098, 0]], "relaxed_in": "r²SCAN", "starting_structure": "a calculated one from the Alexandria database"}, "ground_state": {"method": "r²SCAN", "program": "dft", "energy_above_hull_meV_per_atom": 46, "magnetic_order": "none"}, "notes_on_the_results": {"notes": ["The parameters are for atoms at rest. Velocities are for the γ ray of 73 keV. The splitting has the sign of eQVzz, for the ground level's tabulated quadrupole moment Q of +751 mb (Stone, IAEA, INDC(NDS)-0833, 2021).", "By Löwdin's projections in the DFT code, Ir's d orbitals hold 7.72 electrons, and dxy + dx²−y² − (dxz + dyz)/2 − dz² is −0.03, with z along the axis of Vzz. These counts move charge from anions to cations, so they compare only between sites with like neighbours, and to about 0.03 electron. A positive imbalance makes Vzz more positive, but uneven p orbitals, which aren't counted, often outweigh it.", "The isomer shift is against Ir metal, from the density at the nucleus by a straight line that is fitted to the measured shifts of 7 sites. So few sites make the known error itself unsure, and five of them are complex ions, which we calculated in salts of our own choice."]}, "run_times": {"this_property": ["r²SCAN single point with electric field gradients (5 atoms, 6,912 k-points): 56 s on 4 vCPUs (Intel Xeon).", "r²SCAN single point with electric field gradients on a coarser k-mesh as a check (5 atoms, 3,200 k-points): 16 s on 4 vCPUs (Intel Xeon).", "r²SCAN single point (5 atoms, 1,536 k-points): 13 s on 4 vCPUs (Intel Xeon).", "Together these used 5.7 vCPU-minutes."]}}